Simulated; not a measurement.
{"formula": "InAlP2", "space_group": "P-4m2", "property": "a dopant's or impurity's charge states, levels and formation energy", "of": {"defect": "interstitial Pt"}, "series": ["Guests between the atoms in InAlP2 (P-4m2)", "Pt between the atoms in different crystals"], "results": {"r²SCAN": {"method": {"name": "r²SCAN supercell at one k-point, searched from several starting structures in PBEsol, corrected for its size, and set against HSE06's band edges, with the energies of the states that are stable or nearly so from a larger supercell of 96 atoms", "program": "VASP 6.6.1 for the supercells and the alignment of the band edges, and our DFT code for the host's permittivities, gap in HSE06 and competing phases, with our own scripts for the search, the relaxations and the size correction", "known_error": "As it's run here, against 10 measured levels of interstitials (all in Si or Ge), this method was 0.08 eV off on average, or 7% of the gap (18% at worst), where guessing mid-gap is 27% off. Any that it didn't find in the gap (2) count as at its edge. That passed our mark. As it's run here, against 33 measured levels of 4d and 5d metals on a site (21 in Si or Ge), this method was 0.18 eV off on average, or 14% of the gap (35% at worst), and mostly too high, where guessing mid-gap is 26% off. Any that it didn't find in the gap (5) count as at its edge. That passed our mark. The tests of the method as it's run here weren't blind: the calculation, and our rules for which values count, were refined after results on those cases had been seen, though nothing was fitted to them. Formation energies were checked only for 8 interstitial 3d metals in Si, and were 0.43 eV (16%) from measured ones on average, and mostly too low.", "formation_energies": "They are VASP's, all shifted by under 0.01 eV, which is our DFT code's difference from it on single points at a charge of 0, each with its own elements. That is because VASP's PAW files here are lighter."}, "values": {"host_band_gap_in_HSE06_eV": 2.27, "stable_charges": [2, 1, 0], "transition_levels": [{"charges": "+2/+1", "above_valence_band_eV": 0.04, "below_conduction_band_eV": 2.22}, {"charges": "+1/0", "above_valence_band_eV": 0.55, "below_conduction_band_eV": 1.72}], "formation_energy_with_fermi_level_at_valence_band_top_eV": {"+3": 2.7, "+2": 2.02, "+1": 2.06, "0": 2.61, "-1": 5.03, "-2": 7.28}, "formation_energy_with_fermi_level_in_mid_gap_eV": 2.61, "growth_for_these_energies": {"favours_the_defect": "most", "chemical_potentials_from_elements_at_0_K_eV": {"Pt": -1.34}, "in_equilibrium_with": ["the phases into which the crystal would decompose, in its place", "solid InP from the Materials Project", "solid PtIn₂ from the Materials Project", "solid PtP₂ from the Materials Project"]}, "unpaired_electrons": {"+2": 0, "+1": 1, "0": 0}}, "bader_charges": {"method": "Bader's partition of r²SCAN's density in our DFT code, on VASP's structures and spins, in units of e. They are usually much smaller than formal charges.", "by_the_cell's_charge": {"+2": {"guest": -0.78, "nearest_neighbours": [{"element": "Al", "count": 1, "mean_charge": 2.2, "in_the_perfect_crystal": 2.2}, {"element": "P", "count": 3, "mean_charge": -1.12, "in_the_perfect_crystal": -1.58}]}, "+1": {"guest": -0.82, "nearest_neighbours": [{"element": "In", "count": 1, "mean_charge": 0.97, "in_the_perfect_crystal": 0.97}, {"element": "Al", "count": 1, "mean_charge": 2.2, "in_the_perfect_crystal": 2.2}, {"element": "P", "count": 3, "mean_charge": -1.24, "in_the_perfect_crystal": -1.58}]}, "0": {"guest": -0.84, "nearest_neighbours": [{"element": "In", "count": 1, "mean_charge": 0.94, "in_the_perfect_crystal": 0.97}, {"element": "Al", "count": 2, "mean_charge": 2.23, "in_the_perfect_crystal": 2.2}, {"element": "P", "count": 3, "mean_charge": -1.38, "in_the_perfect_crystal": -1.58}]}}}, "second_code": {"method": "Our DFT code repeated the stable states in r²SCAN as single points on VASP's structures and spins, with its own PAW files and its own energies of the elements. It then searched each for a lower electronic state, with the spin free and the atoms held. The structures, the band edges, any change in a larger supercell and any hydrogen-like estimate are taken from the first calculation, so those aren't checked.", "levels_above_valence_band": {"(+2/+1)": {"VASP_eV": 0.04, "dft_eV": 0.05, "difference_as_percent_of_the_gap": 0.4}, "(+1/0)": {"VASP_eV": 0.55, "dft_eV": 0.54, "difference_as_percent_of_the_gap": -0.3}}, "formation_energy_from_the_elements_in_mid_gap": {"VASP_eV": 1.26, "dft_eV": 1.26, "difference_as_percent": -0.1}, "search_by_charge": {"+2": "It found no state more than 0.05 eV lower.", "+1": "It found no state more than 0.05 eV lower.", "0": "It found no state more than 0.05 eV lower."}}, "g0w0": {"method": "Our DFT code ran G₀W₀ from r²SCAN, without spin–orbit coupling, on the host's own cell, with a k-mesh of 4×4×3, and on the defect's closed shells, with the supercell's 48 sites and one k-point. A closed shell's quasiparticle gives the level with the atoms held, and our own code corrects that for the cell's size, taking its charge as a point. VASP's energy of the relaxation that follows is added where an electron leaves, and subtracted where one arrives. A level that takes several electrons at once is the mean of its steps. These levels weren't converged in the cell's size or checked against measurements, and a d or f level can depend strongly on the functional from which G₀W₀ starts.", "host's_gap_eV": 2.49, "levels": {"(+2/+1)": {"r²SCAN's_level_as_percent_of_HSE06's_gap": 2, "G₀W₀'s_level_above_its_valence_band_eV": 0.1, "as_percent_of_its_gap": 4, "steps": [{"from_charge": 2, "to_charge": 1, "G₀W₀'s_level_with_the_atoms_held_eV": 0.26, "r²SCAN's_relaxation_energy_eV": 0.18, "change_in_a_larger_supercell_eV": 0.01}]}, "(+1/0)": {"r²SCAN's_level_as_percent_of_HSE06's_gap": 24, "G₀W₀'s_level_above_its_valence_band_eV": 0.59, "as_percent_of_its_gap": 24, "steps": [{"from_charge": 0, "to_charge": 1, "G₀W₀'s_level_with_the_atoms_held_eV": 0.34, "r²SCAN's_relaxation_energy_eV": 0.23, "change_in_a_larger_supercell_eV": 0.02}]}}}}, "HSE06": {"method": {"name": "HSE06 supercell at one k-point, with the atoms relaxed from where r²SCAN left them after a search in PBEsol, and corrected for its size, with r²SCAN's changes of energy in a larger supercell of 96 atoms", "program": "Our DFT code, after the semilocal runs in VASP 6.6.1, with our own scripts for the search, the relaxations and the size correction", "known_error": "As it's run here, against 9 measured levels of interstitials (all in Si or Ge), this method was 0.13 eV off on average, or 12% of the gap (28% at worst), where guessing mid-gap is 26% off. Any that it didn't find in the gap (2) count as at its edge. That missed our pass mark, since it lacked over a fifth of the levels. It gave no value for 1 more. As it's run here, against 33 measured levels of 4d and 5d metals on a site (21 in Si or Ge), this method was 0.12 eV off on average, or 10% of the gap (32% at worst), and mostly too high, where guessing mid-gap is 26% off. Any that it didn't find in the gap (6) count as at its edge. That passed our mark. The tests of the method as it's run here weren't blind: the calculation, and our rules for which values count, were refined after results on those cases had been seen, though nothing was fitted to them."}, "values": {"host_band_gap_eV": 2.27, "stable_charges": [1, 0], "transition_levels": [{"charges": "+1/0", "above_valence_band_eV": 0.47, "below_conduction_band_eV": 1.79}]}}, "DD-RSH-CAM": {"method": {"name": "DD-RSH-CAM supercell at one k-point, with the atoms relaxed from where r²SCAN left them after a search in PBEsol, and corrected for its size, with r²SCAN's changes of energy in a larger supercell of 96 atoms", "program": "Our DFT code, after the semilocal runs in VASP 6.6.1, with our own scripts for the search, the relaxations and the size correction", "known_error": "As it's run here, against 9 measured levels of interstitials (all in Si or Ge), this method was 0.23 eV off on average, or 20% of the gap (54% at worst), and mostly too high, where guessing mid-gap is 26% off. Any that it didn't find in the gap (2) count as at its edge. That missed our pass mark, since it lacked over a fifth of the levels. It gave no value for 1 more. As it's run here, against 31 measured levels of 4d and 5d metals on a site (21 in Si or Ge), this method was 0.17 eV off on average, or 13% of the gap (32% at worst), and mostly too high, where guessing mid-gap is 25% off. Any that it didn't find in the gap (6) count as at its edge. That passed our mark. It gave no value for 2 more. The tests of the method as it's run here weren't blind: the calculation, and our rules for which values count, were refined after results on those cases had been seen, though nothing was fitted to them."}, "values": {"host_band_gap_eV": 2.38, "stable_charges": [2, 1, 0], "transition_levels": [{"charges": "+2/+1", "above_valence_band_eV": 0.02, "below_conduction_band_eV": 2.36}, {"charges": "+1/0", "above_valence_band_eV": 0.54, "below_conduction_band_eV": 1.84}]}}}, "formation_energy_from_the_elements_in_mid_gap": {"about": "The guest comes from its element at 0 K, and any atom that it replaces returns to its own, so no compound limits their chemical potentials. The Fermi level is in the middle of HSE06's gap, and each method has its own lowest charge there. The elements have r²SCAN's structures and magnetic orders in each method, but for weak moments and moves worth under 0.05 eV, and any change that r²SCAN found in a larger supercell is added in each. Unless it's noted otherwise, the r²SCAN and rev-vdW-DF2 values are VASP's, shifted by our DFT code's difference from it on single points in r²SCAN. The HSE06 value comes from the same code and supercells as its levels, with no dispersion forces. The rev-vdW-DF2 value comes from single points in VASP on r²SCAN's structures and spins, at each charge within 0.5 eV of the lowest in r²SCAN. HSE06's and rev-vdW-DF2's formation energies haven't been checked against measurements. HSE06's value rests on elemental Pt, and a hybrid is poorly suited to a metal with partly filled d bands.", "r²SCAN": {"program": "VASP, shifted towards our DFT code", "charge": 0, "energy_eV": 1.26}, "HSE06": {"program": "our DFT code", "charge": 0, "energy_eV": 1.0, "by_charge_with_fermi_level_at_valence_band_top_eV": {"+1": 0.52, "0": 1.0}}, "rev-vdW-DF2": {"program": "VASP, shifted towards our DFT code", "charge": 0, "energy_eV": 1.37}, "agreement": {"on_the_sign": "they agree", "spread_eV": 0.37, "spread_as_percent_of_the_mean_size": 31}}, "explaining_quantities": {"about": "These are for the first supercell, and the charges that came out stable, except those whose energy is only an estimate. Each functional relaxes from the last one's structure, and stops once it's predicted to gain under 8 meV more (16 in r²SCAN, after its first step), so distances may be a few hundredths of an Å off its own minimum, or still the last one's. One k-point can split bonds that should be equal, by as much as 6% for a soft centre in a narrow gap, and so a splitting of that size doesn't show a real distortion. A guest's move off its site may be false too. Orbitals are Kohn–Sham ones at the supercell's one k-point, which misses the band edges, and count from that functional's own valence-band top with no correction for the cell's charge, so they aren't transition levels. The nearest atoms needn't all be bonded.", "host_band_edges_on_r²SCAN's_structure_with_the_mean_potentials_aligned": {"r²SCAN": {"valence_band_top_eV": 0.0, "conduction_band_bottom_eV": 1.92}, "HSE06": {"valence_band_top_eV": -0.27, "conduction_band_bottom_eV": 2.0}}, "host_static_permittivity_in_r²SCAN_principal_values": [10.9, 10.9, 11.0], "r²SCAN": {"moments_and_shares": "within VASP's atomic spheres", "by_charge": {"+2": {"nearest_atoms_Å": {"P": [2.17, 2.47, 2.47], "Al": [2.46], "In": [2.65]}, "largest_move_of_a_host_atom_Å": 0.39, "the_cell's_moment_μB": 0, "highest_filled_orbital": {"eV": -0.37, "percent_on_the_guest": 17}, "lowest_empty_orbital": {"eV": 0.31, "percent_on_the_guest": 31}}, "+1": {"nearest_atoms_Å": {"P": [2.25, 2.46, 2.46], "Al": [2.45, 2.78], "In": [2.61]}, "largest_move_of_a_host_atom_Å": 0.3, "the_cell's_moment_μB": 1, "moment_on_the_guest_μB": 0.2, "highest_filled_orbital": {"eV": 0.01, "percent_on_the_guest": 29}, "lowest_empty_orbital": {"eV": 0.67, "percent_on_the_guest": 34}}, "0": {"nearest_atoms_Å": {"P": [2.35, 2.37, 2.51], "In": [2.55], "Al": [2.55, 2.6]}, "largest_move_of_a_host_atom_Å": 0.3, "the_cell's_moment_μB": 0, "highest_filled_orbital": {"eV": 0.29, "percent_on_the_guest": 36}, "lowest_empty_orbital": {"eV": 2.09, "percent_on_the_guest": 10}}}}, "HSE06": {"moments_and_shares": "Hirshfeld's and Voronoi's, in our DFT code", "by_charge": {"+1": {"nearest_atoms_Å": {"P": [2.24, 2.47, 2.47], "Al": [2.45, 2.79], "In": [2.61]}, "largest_move_of_a_host_atom_Å": 0.31, "the_cell's_moment_μB": 1, "moment_on_the_guest_μB": 0.22, "highest_filled_orbital": {"eV": 0.01, "percent_on_the_guest": 14}, "lowest_empty_orbital": {"eV": 1.12, "percent_on_the_guest": 18}}, "0": {"nearest_atoms_Å": {"P": [2.35, 2.37, 2.51], "In": [2.53], "Al": [2.55, 2.6]}, "largest_move_of_a_host_atom_Å": 0.29, "the_cell's_moment_μB": 0, "highest_filled_orbital": {"eV": 0.27, "percent_on_the_guest": 17}, "lowest_empty_orbital": {"eV": 2.5, "percent_on_the_guest": 3}}}}, "DD-RSH-CAM": {"moments_and_shares": "Hirshfeld's and Voronoi's, in our DFT code", "by_charge": {"+2": {"nearest_atoms_Å": {"P": [2.16, 2.47, 2.47], "Al": [2.47], "In": [2.65]}, "largest_move_of_a_host_atom_Å": 0.38, "the_cell's_moment_μB": 0, "highest_filled_orbital": {"eV": -0.41, "percent_on_the_guest": 7}, "lowest_empty_orbital": {"eV": 0.89, "percent_on_the_guest": 16}}, "+1": {"nearest_atoms_Å": {"P": [2.24, 2.46, 2.47], "Al": [2.45, 2.79], "In": [2.61]}, "largest_move_of_a_host_atom_Å": 0.3, "the_cell's_moment_μB": 1, "moment_on_the_guest_μB": 0.22, "highest_filled_orbital": {"eV": -0.04, "percent_on_the_guest": 13}, "lowest_empty_orbital": {"eV": 1.27, "percent_on_the_guest": 18}}, "0": {"nearest_atoms_Å": {"P": [2.35, 2.37, 2.5], "In": [2.53], "Al": [2.55, 2.6]}, "largest_move_of_a_host_atom_Å": 0.28, "the_cell's_moment_μB": 0, "highest_filled_orbital": {"eV": 0.22, "percent_on_the_guest": 16}, "lowest_empty_orbital": {"eV": 2.62, "percent_on_the_guest": 3}}}}}, "structure": {"host": {"relaxed_in": "r²SCAN", "relaxed_by": "our DFT code", "cell": {"a": 4.016, "c": 5.694}, "sites": [["In", "1a", 0, 0, 0], ["Al", "1c", 0.5, 0.5, 0.5], ["P", "2g", 0, 0.5, 0.2724]], "starting_structure": "a calculated one, made by putting other elements into a structure from the Materials Project or the Crystallography Open Database and relaxing it with the learned potential PET-OMat"}, "defect_in_r²SCAN": {"supercell_vectors_Å": [[-4.016, -8.033, -5.694], [4.016, -8.033, 5.694], [-8.033, 4.016, 5.694]], "the_16_nearest_atoms_from_the_guest_by_charge_Å": {"+2": [["P", -1.85, -0.93, 0.66], ["Al", -1.63, 1.67, -0.79], ["P", 2.35, -0.56, 0.52], ["P", 0.48, 1.37, -2.0], ["In", 0.53, -0.61, 2.52], ["Al", 2.52, 1.5, -0.72], ["P", 0.38, -2.65, -2.0], ["Al", -1.65, -2.81, -0.77], ["Al", 2.37, -2.64, -0.7], ["In", 0.37, -0.65, -3.57], ["P", -1.65, 3.47, 0.66], ["In", 0.39, 3.35, 2.13], ["P", 0.38, 1.48, 3.84], ["P", 2.4, 3.43, 0.61], ["P", -3.64, 1.38, -1.97], ["In", -3.76, -0.6, 2.31]], "+1": [["P", -1.97, -0.87, 0.64], ["Al", -1.8, 1.5, -0.74], ["P", 0.31, 1.35, -2.04], ["P", 2.29, -0.68, 0.6], ["In", 0.32, -0.72, 2.49], ["Al", 2.32, 1.38, -0.67], ["P", 0.23, -2.7, -1.96], ["Al", -1.8, -2.81, -0.7], ["Al", 2.23, -2.7, -0.66], ["In", 0.23, -0.7, -3.54], ["P", -1.79, 3.37, 0.66], ["In", 0.24, 3.26, 2.16], ["P", 2.25, 3.34, 0.64], ["P", 0.24, 1.37, 3.84], ["P", -3.79, 1.29, -1.96], ["In", -3.87, -0.68, 2.31]], "0": [["P", 2.18, 0.71, 0.54], ["P", -2.21, 0.71, 0.49], ["P", -0.04, -1.37, -2.09], ["In", -0.02, 0.78, 2.42], ["Al", 2.03, -1.37, -0.72], ["Al", -2.08, -1.36, -0.76], ["P", -0.03, 2.67, -2.01], ["Al", 2.01, 2.7, -0.73], ["Al", -2.07, 2.71, -0.76], ["In", -0.03, 0.67, -3.58], ["In", -0.03, -3.24, 2.1], ["P", 2.0, -3.34, 0.59], ["P", -2.06, -3.31, 0.59], ["P", -0.03, -1.33, 3.78], ["In", -4.04, 0.66, 2.21], ["In", 4.01, 0.66, 2.26]]}}}, "notes": {"on all the methods": ["Charges from +4 to −2 were calculated, in a supercell of 48 atoms whose images lie 10.6 Å apart. There, at one mean-value k-point, away from Γ, VASP relaxed 182 defect structures with PBEsol, and then, with r²SCAN, the best at each charge that the defect held. A relaxation stops, often at its first step in the second functional, once it is predicted to gain under 4 meV more in the first or 8 meV in the second (16 after its first step), and that gain is counted. One that runs out of steps may have up to 50 meV left. The size correction (after Kumagai and Oba) uses a static permittivity of 10.9 to 11.0 by axis. Of the structures in PBEsol, 120 began from random places, at charges of +2, +1, 0, −1 and −2, and nine of these came to no usable end. An earlier best structure at each such charge was also relaxed further in PBEsol, towards a tolerance of 0.2 meV. Where PBEsol left other forms near the best there, the lowest few were relaxed in r²SCAN too. Last, two in PBEsol began from the best structure of a nearby charge. That stage, with its finds carried to nearby charges, lowered the first supercell's own state by 0.13 eV at +4, 0.11 eV at +2, 0.08 eV at +1, 0.15 eV at 0, 0.11 eV at −1 and 0.22 eV at −2.", "Only its likeliest places and some random ones were calculated, so a lower one may have been missed.", "A guest that takes a host atom's site, and leaves that atom between the others, can count as this defect too, but the search often misses such forms. The values aren't compared with those of the two as separate defects, which may cost less.", "Only the nearest neighbours are listed, so longer bonds may be left out.", "Every value leaves out spin–orbit coupling, which in r²SCAN narrows the host's gap by 0.05 eV (3%). It is strong in the 5d shell of Pt, so any level or spin that involves that shell is less sure.", "The host was relaxed with its symmetry kept. On a coarser k-mesh that both codes took, VASP's gap with the supercell's PAW files differs from our DFT code's in HSE06 by +0.003 eV (+0.1%), and in DD-RSH-CAM by +0.011 eV (+0.5%).", "DD-RSH-CAM's share of exact exchange comes from the electronic permittivity in r²SCAN, and wasn't made self-consistent. Fitted to the screening in the random-phase approximation on r²SCAN's bands, its inverse range is 1.22 Å⁻¹.", "The search can still miss a lower structure. In 91 settled defects of a random sample, twelve further random starting structures at each charge that they held lowered the least energy at some Fermi level by over 0.1 eV in 11, in r²SCAN's first supercell. The median of those falls was 0.4 eV (17% of the gap), and the largest 1.9 eV. Counting unstable charges too, 27 of 424 states fell by over 0.1 eV. This record's search had one more round than was tested there, and how often that still misses a structure wasn't measured.", "At a charge of +4, +2, +1, 0, −1 and −2, the search's last stage replaced its earlier state, for a gain of under 0.5 eV. That earlier state could still be the lower in a larger supercell or a hybrid.", "To scale any error here, 0.1 eV is 4.4% of this crystal's gap in HSE06. The tests and other runs of ours that the methods' notes cite mostly used earlier builds of the programs."], "on r²SCAN": ["Aligned by the mean electrostatic potential, HSE06's valence-band top lies 0.27 eV below r²SCAN's, and its conduction-band bottom 0.08 eV above r²SCAN's, whose gap is 1.92 eV with the supercell's settings. Unless it is said below, a deep level stays put while those edges move, so its depth changes by that edge's shift.", "With r²SCAN, VASP also relaxed the states that are stable or nearly so in a larger supercell, of 96 atoms whose images lie 13.9 Å apart, and corrected them likewise. That changed their energies by −0.01 eV at +2, +0.01 eV at +1, +0.03 eV at 0, +0.04 eV at −1 and −0.01 eV at −2. The results include those changes, while the structures and the relaxation that follows a capture are the first cell's. Any other charge takes the change of the nearest one that was repeated. Counting from the valence-band top, the first cell alone gave (+2/+1) at 0.03 eV; (+1/0) at 0.52 eV.", "No negative state was found to be stable in the gap (though the crossing (0/−2) lies only 0.07 eV inside the conduction band).", "At a charge of +2, it has 3 P at 2.17 to 2.47 Å and 1 Al at 2.46 Å. At a charge of +1, with one unpaired electron and 67% of the atoms' spin on one P and one Pt, it has 3 P at 2.25 to 2.46 Å, 1 Al at 2.45 Å and 1 In at 2.61 Å. At a charge of 0, it has 3 P at 2.35 to 2.51 Å, 1 In at 2.55 Å and 2 Al at 2.55 to 2.60 Å.", "At a charge of −2 it or the atoms near it can rearrange, but the best such structure that was found misses being stable by 0.14 eV where it comes nearest: it has 3 P at 2.32 to 2.82 Å, 1 In at 2.61 Å and 1 Al at 2.62 Å, and one In atom has moved 1.0 Å away from it.", "These energies put the crystal 14 meV per atom above its competing phases of other formulas, which is within the functional's error, so it is taken as level with them, which narrows the chemical potentials' range or fixes them. From its element at 0 K, whatever else that would form, it costs 1.34 eV less.", "Of that relaxation, 0.05 eV is the correction for the cell's size, mostly for the ions' polarisation beyond it. The motion and its forces are only those within the cell. By the forces that set off that motion, the phonons' mean energy is 24 meV, and so the Huang–Rhys factor is 15. That makes the band 0.22 eV wide at half its height in the cold, and 0.33 eV at 300 K. The two states' parabolas cross 1.3 eV up, which is the classical barrier to capture without light. Any error in HSE06's gap passes into these energies. Stiff modes rule the phonons' mean energy, so the Huang–Rhys factor is a lower bound. This isn't the light of a transition within Pt's own d or f shells, which wasn't calculated. In our tests of an earlier version of this method in GaN, emission peaks were 0.15 to 0.9 eV too low, or 4 to 26% of its gap.", "Where Pt has a partly filled d or f shell, its levels are less sure, since r²SCAN misplaces such a shell. That near the valence-band top, and at so high a charge, (+2/+1) may not lie in the gap at all, given the error of the correction for the cell's size.", "With the Fermi level at the valence-band top, the formation energy is 3.50 eV at a charge of +4. By these runs that charge is never stable, and in a larger cell the defect may not keep it.", "At a charge of +3, where it isn't stable, the last carriers may be the band's own, which only so small a cell holds near the defect. The size correction reaches 1.9 eV in the first supercell, so the energy at a charge of +3 is less sure. The level (+2/+1) lies inside r²SCAN's own valence band, and would leave the gap if it moved with that edge to HSE06's.", "The chemical potentials rest on energies at 0 K in r²SCAN, by our DFT code, of the elements, the host and any competing phases, each relaxed within its symmetry and searched for lower magnetic states in small cells. Those phases were picked from lists of known and predicted crystals by earlier calculations and learned potentials' estimates, so one may have been missed. Unmeasured cells that seem to be only the host with a little of the guest weren't counted."], "on HSE06": ["Our DFT code then relaxed the perfect cell and eight of the defect's structures in HSE06, on the same lattice. The perfect cell's atoms hardly moved. The valence-band top and the gap of 2.27 eV are HSE06's by our DFT code for the crystal's own cell, whose atoms were relaxed likewise, but on a k-mesh and with its symmetry kept. That hardly changed the gap.", "At each structure's end our DFT code searched for a lower electronic state, with the net spin free. The atoms were held in that search, so it can miss a state that is lower only once they have moved. For the states that count it found none more than 0.03 eV lower.", "With r²SCAN, VASP also relaxed the states that are stable or nearly so in a larger supercell, of 96 atoms whose images lie 13.9 Å apart, and corrected them likewise. That changed their energies by −0.01 eV at +2, +0.01 eV at +1, +0.03 eV at 0, +0.04 eV at −1 and −0.01 eV at −2. HSE06 wasn't run in that cell, and its energies at those charges are given the same changes. Any other charge takes the change of the nearest one that was repeated.", "No negative state was found to be stable in the gap (though the crossing (0/−2) lies only 0.09 eV inside the conduction band).", "Counting from the valence-band top, the study from r²SCAN's energies, in the same gap, has (+2/+1) at 0.05 eV; (+1/0) at 0.54 eV.", "At a charge of +1, with one unpaired electron and 60% of the atoms' spin on one P and one Pt, it has 3 P at 2.24 to 2.47 Å, 1 Al at 2.45 Å and 1 In at 2.61 Å. At a charge of 0, it has 3 P at 2.35 to 2.51 Å, 1 In at 2.53 Å and 2 Al at 2.55 to 2.60 Å.", "At a charge of −2 it can rearrange, but the best such structure that was found misses being stable by 0.18 eV where it comes nearest: it has 2 P at 2.32 Å, 1 In at 2.61 Å and 1 Al at 2.63 Å, and one In atom has moved 1.1 Å away from it.", "The defect's own relaxation in HSE06 gained 0.03 eV at +4, 0.01 eV at +3, 0.01 eV at +2, 0.01 eV at +1, 0.01 eV at 0, 0.01 eV at −1 and 0.01 eV at −2.", "Of that relaxation, 0.05 eV is the correction for the cell's size, mostly for the ions' polarisation beyond it. The motion and its forces are only those within the cell. By the forces that set off that motion, the phonons' mean energy is 25 meV, and so the Huang–Rhys factor is 16. That makes the band 0.24 eV wide at half its height in the cold, and 0.35 eV at 300 K. The two states' parabolas cross 1.2 eV up, which is the classical barrier to capture without light. Any error in HSE06's gap passes into these energies. Stiff modes rule the phonons' mean energy, so the Huang–Rhys factor is a lower bound. This isn't the light of a transition within Pt's own d or f shells, which wasn't calculated. This hybrid's light, as it's calculated here, wasn't checked against measurement.", "Where Pt has a partly filled d or f shell, its levels are less sure, since its starting structures and spins come from semilocal functionals, and a hybrid too can misplace such a shell.", "The search can miss holes that are trapped on separate anions, and the hybrid was given a further start for them only where its notes say so, on one choice of atoms. So a state with several holes may lie lower than any here, by some tenths of an eV or more, which would move or add levels on the valence band's side."], "on DD-RSH-CAM": ["Our DFT code then relaxed the perfect cell and eight of the defect's structures in DD-RSH-CAM, on the same lattice. The perfect cell's atoms moved by up to 0.01 Å, which gained 0.00 eV, and the defect's structures were given the same moves beforehand. The valence-band top and the gap of 2.38 eV are DD-RSH-CAM's by our DFT code for the crystal's own cell, whose atoms were relaxed likewise, but on a k-mesh and with its symmetry kept. That hardly changed the gap. DD-RSH-CAM's share of exact exchange falls from 100% at short range to 12% at long range, which is the inverse of the crystal's electronic permittivity, and is half way between at 0.4 Å.", "At each structure's end our DFT code searched for a lower electronic state, with the net spin free. The atoms were held in that search, so it can miss a state that is lower only once they have moved. For the states that count it found none more than 0.03 eV lower.", "With r²SCAN, VASP also relaxed the states that are stable or nearly so in a larger supercell, of 96 atoms whose images lie 13.9 Å apart, and corrected them likewise. That changed their energies by −0.01 eV at +2, +0.01 eV at +1, +0.03 eV at 0, +0.04 eV at −1 and −0.01 eV at −2. DD-RSH-CAM wasn't run in that cell, and its energies at those charges are given the same changes. Any other charge takes the change of the nearest one that was repeated.", "No negative state was found to be stable in the gap (though the crossing (0/−2) lies only 0.06 eV inside the conduction band).", "Counting from the valence-band top, the study from r²SCAN's energies, in HSE06's gap of 2.3 eV, has (+2/+1) at 0.05 eV; (+1/0) at 0.54 eV.", "At a charge of +2, it has 3 P at 2.16 to 2.47 Å and 1 Al at 2.47 Å. At a charge of +1, with one unpaired electron and 60% of the atoms' spin on one P and one Pt, it has 3 P at 2.24 to 2.47 Å, 1 Al at 2.45 Å and 1 In at 2.61 Å. At a charge of 0, it has 3 P at 2.35 to 2.50 Å, 1 In at 2.53 Å and 2 Al at 2.55 to 2.60 Å.", "At a charge of −2 it can rearrange, but the best such structure that was found misses being stable by 0.11 eV where it comes nearest: it has 2 P at 2.31 Å, 1 In at 2.60 Å and 1 Al at 2.62 Å, and one In atom has moved 1.0 Å away from it.", "The defect's own relaxation in DD-RSH-CAM gained 0.03 eV at +4, 0.01 eV at +3, 0.01 eV at +2, 0.01 eV at +1, 0.01 eV at 0, 0.01 eV at −1 and 0.01 eV at −2.", "Of that relaxation, 0.05 eV is the correction for the cell's size, mostly for the ions' polarisation beyond it. The motion and its forces are only those within the cell. By the forces that set off that motion, the phonons' mean energy is 25 meV, and so the Huang–Rhys factor is 15. That makes the band 0.23 eV wide at half its height in the cold, and 0.35 eV at 300 K. The two states' parabolas cross 1.4 eV up, which is the classical barrier to capture without light. Any error in DD-RSH-CAM's gap passes into these energies. Stiff modes rule the phonons' mean energy, so the Huang–Rhys factor is a lower bound. This isn't the light of a transition within Pt's own d or f shells, which wasn't calculated. This hybrid's light, as it's calculated here, wasn't checked against measurement.", "Where Pt has a partly filled d or f shell, its levels are less sure, since its starting structures and spins come from semilocal functionals, and a hybrid too can misplace such a shell. That near the valence-band top, and at so high a charge, (+2/+1) may not lie in the gap at all, given the error of the correction for the cell's size.", "The search can miss holes that are trapped on separate anions, and the hybrid was given a further start for them only where its notes say so, on one choice of atoms. So a state with several holes may lie lower than any here, by some tenths of an eV or more, which would move or add levels on the valence band's side."]}, "run_times": ["HSE06 single point, with a search for lower states, in our DFT code, 2 runs (48 to 49 atoms): 66 to 178 s each on 8 vCPUs (Intel Xeon).", "HSE06 relaxation, with a search for lower states, in our DFT code, 10 runs (48 to 49 atoms): 47 to 509 s each on 8 vCPUs (AMD EPYC, Intel Xeon).", "HSE06 band edges of the host in our DFT code, 2 runs (4 atoms): 12 to 17 s each on 16 vCPUs (Intel Xeon).", "HSE06 relaxation of the host's own cell in our DFT code (4 atoms): 10 s on 8 vCPUs (Intel Xeon).", "DD-RSH-CAM single point, with a search for lower states, in our DFT code, 2 runs (48 to 49 atoms): 154 to 170 s each on 8 vCPUs (Intel Xeon).", "DD-RSH-CAM relaxation, with a search for lower states, in our DFT code, 10 runs (48 to 49 atoms): 112 to 1,583 s each on 8 vCPUs (AMD EPYC, Intel Xeon).", "DD-RSH-CAM band edges of the host in our DFT code, 2 runs (4 atoms): 14 to 15 s each on 16 vCPUs (Intel Xeon).", "DD-RSH-CAM relaxation of the host's own cell in our DFT code (4 atoms): 28 s on 8 vCPUs (Intel Xeon).", "HSE06 single point of a reference in our DFT code (1 atoms): 9 s on 8 vCPUs (AMD EPYC).", "r²SCAN single point, with a search for lower states, in our DFT code, 4 runs (48 to 49 atoms): 31 to 115 s each on 8 vCPUs (AMD EPYC, Intel Xeon).", "r²SCAN single point of a reference in our DFT code (1 atoms): 3 s on 8 vCPUs (AMD EPYC).", "G₀W₀ of the host in our DFT code (4 atoms): 6 s on 16 vCPUs (AMD EPYC).", "G₀W₀ of a doped supercell in our DFT code, 2 runs (49 atoms): 57 to 80 s each on 16 vCPUs (AMD EPYC)."]}